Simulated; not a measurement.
{"formula": "NbFeAl2", "space_group": "P4/mmm", "property": "magnetic moments under pressure", "method": {"name": "r²SCAN, from cells of slightly less and more volume with the shape and atoms relaxed, at 0 K", "program": "dft", "known_error": "In our tests of r²SCAN on three strongly magnetic metals, the net moment's fall with pressure was within 12% of the measured one in two of them, but three times too small in YFe₂, and in 29 crystals whose d ln m/d ln V was 1 or more, another meta-GGA found no magnetic order in half, and typically differed by a factor of two in the rest."}, "notes": ["The remaining notes are on the crystal's structure and ground state.", "r²SCAN puts the magnetic metals Cr, Fe and Co too low in energy beside many of their compounds, so one that has been made can seem unstable, most of all where that element is among its competing phases.", "r²SCAN can give a metal moments that are too large, or that the real one lacks, and can choose the wrong order."], "values": {"log_moment_slope_with_log_volume": 2.97, "hydrostatic_bulk_modulus_GPa": 146}, "structure": {"cell": {"a": 2.89, "c": 6.821}, "sites": [["Nb", "1a", 0, 0, 0], ["Fe", "1b", 0, 0, 0.5], ["Al", "2h", 0.5, 0.5, 0.2995]], "relaxed_in": "r²SCAN", "starting_structure": "a calculated one from the Alexandria database"}, "ground_state": {"method": "r²SCAN", "program": "dft", "energy_above_hull_meV_per_atom": 103, "magnetic_order": "antiferromagnetic"}, "notes_on_the_results": {"notes": ["With 2% less and more volume (steps of 0.02 in ln V), and the shape and atoms relaxed, in the same magnetic order, the pressure changes by +3.05 and −2.81 GPa, which is a bulk modulus of 146 GPa. Each 1% of volume changes a by 0.30% and c by 0.39%.", "The integral of the spin density's size, which is 0.47 μB per atom, changes by −6.07% when squeezed and by +5.80% when stretched, so d ln m/d ln V is 2.97."]}, "run_times": {"this_property": ["r²SCAN relaxation in a fixed cell, 5 runs (8 atoms, 720 k-points, spin-polarised): from 8 s to 12 s (both of those: 3 steps) on 16 vCPUs, summing to 53 s."]}}